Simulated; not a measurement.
{"formula": "Rh3Au2In8", "space_group": "Cmmm", "property": "optical response and colour of a metal", "method": {"name": "r²SCAN", "program": "dft", "known_error": "In our tests on 21 metals, its reflectance near 633 nm missed the measured one by 4 percentage points in the median, but by 19 to 28 in copper, TiN and AuAl₂, and in an earlier test by 38 in VN."}, "notes": ["The spectrum is that of independent particles, without local fields or spin–orbit coupling. The free electrons' damping isn't calculated, but taken as 0.1 eV. The transitions between bands are smeared by 0.1 eV, and their lifetimes, which would smooth peaks and dips, are left out.", "A reflectance is a flat surface's at normal incidence, and the colour is that of its mirror reflection in daylight. They and ε are means over polarisations. The film is free-standing and has that mean ε, and the sunlight is AM1.5G. The sphere is far smaller than the wavelength, and a value for a range is a mean over photon energy. The dip is the lowest clear local minimum from 390 to 750 nm, and its place is only rough.", "The lowest plasmon is taken as the first energy at which ε₁ rises through zero with an ε₂ under 2, or under 5 if that zero is sharp. The strongest peak of energy loss can lie far higher. Over 8 eV ε₁ often grazes zero, so the plasmon can be many eV wide, and another zero could have counted. Its energy hasn't been tested against measurement."], "values": {"unscreened_plasma_energy_of_free_electrons_eV": 4.87, "least_unscreened_plasma_energy_over_polarisations_eV": 4.77, "polarisation_of_plasmon_and_onset": "none, as they are those of the mean ε", "lowest_plasmon_eV": 11.82, "interband_onset_eV": null, "reflectance_percent": {"450 nm": 49, "550 nm": 51, "633 nm": 56, "650 nm": 58}, "permittivity_at_633_nm": {"ε1": -4.8, "ε2": 14}, "dip_in_reflectance": {"wavelength_nm": 510, "reflectance_percent": 48}, "interband_ε2": {"0.5 eV": 78, "0.75 eV": 52, "1 eV": 37, "1.25 eV": 26, "1.5 eV": 21, "2 eV": 14, "3 eV": 13, "5 eV": 6.1}, "plasmonic_quality_−ε1/ε2_at_633_nm": 0.34, "colour_CIELAB": {"L*": 77, "a*": 4, "b*": 2, "C*": 4}, "sunlight_absorbed_by_an_opaque_piece_percent": 37, "daylight_through_a_10_nm_film_percent": 31, "width_of_hyperbolic_range_eV": 0.0, "absorption_of_a_small_sphere_in_water_um2_per_um3": {"400 to 700 nm": 19, "700 to 1350 nm": 5.1}, "mean_interband_ε2_from_800_to_2500_nm": 40}, "structure": {"cell": {"a": 9.068, "b": 13.119, "c": 4.525}, "sites": [["Rh", "2a", 0, 0, 0], ["Rh", "4h", 0.2419, 0, 0.5], ["Au", "4i", 0, 0.2519, 0], ["In", "4j", 0, 0.1245, 0.5], ["In", "4j", 0, 0.3855, 0.5], ["In", "8p", 0.2448, 0.3807, 0]], "relaxed_in": "r²SCAN", "starting_structure": "a calculated one from the Alexandria database"}, "ground_state": {"method": "r²SCAN", "program": "dft", "energy_above_hull_meV_per_atom": 19, "magnetic_order": "none"}, "notes_on_the_results": {"notes": ["The free electrons' plasma energy is 4.87 eV (4.8 along a, 4.9 along b and 5.0 along c). With the transitions between bands, the lowest plasmon lies at 11.82 eV, where the mean ε₁ rises through zero and ε₂, with the free electrons' part, is 1.3.", "The mean ε₂ of the transitions between bands is already over 1 at 0.3 eV, the lowest energy that is looked at, so no onset is given. A clear window, in which it stays under 1 just above the plasmon, is looked for only where the plasmon lies under 5 eV.", "At 633 nm, depending on the polarisation, it reflects 52% along a, 59% along b and 57% along c, a contrast of 7 points.", "The absorption of a small sphere of it in water has no strong, clear peak between 0.5 and 5 eV, but rises to 85 μm² per μm³ by 5 eV. The sphere's plasmon needs ε₁ near −3.5 and a small ε₂.", "From 2.41 eV to 2.56 eV, ε₁ is negative for one polarisation and positive for another. But to count as hyperbolic it has to be larger in size than ε₂ in both, and no such range is 0.05 eV wide. Within that stretch it comes nearest at 2.48 eV, where ε is −1.0 + 13i along a, 0.53 + 15i along b and −1.6 + 13i along c."]}, "run_times": {"this_property": ["r²SCAN single point with independent-particle optics (13 atoms, 240 k-points, 120-point k-mesh for the optics, 191 bands, k·p interpolation between the k-points): 2.0 min on 4 vCPUs (Intel Xeon)."]}}